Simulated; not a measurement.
{"formula": "Mg2SiSe4", "space_group": "Pnma", "property": "elastic stiffness", "method": {"name": "r²SCAN, from the stresses under strains of about 1% with the atoms relaxed, at 0 K", "program": "dft", "known_error": "In our tests of r²SCAN on semiconductors and insulators without moments, the bulk modulus was typically 6% from the measured one (167 crystals), and the shear modulus 4%, mostly too high (57)."}, "notes": ["The constants are the independent ones, in Voigt's notation, with x along a and y in the plane of a and b.", "The first three moduli are a polycrystal's, as Hill's means of Reuss's and Voigt's bounds, and they give the sound speeds and the Debye temperature. The hydrostatic bulk modulus is a single crystal's, in the limit of zero pressure. The minimum conductivity is Cahill's estimate of what vibrations alone would carry in the same solid fully disordered, at high temperature, and isn't the crystal's.", "An elastically stable crystal can still have unstable vibrations.", "The remaining notes are on the crystal's structure and ground state.", "The gap in r²SCAN is typically 20 to 30% too narrow, by our tests."], "values": {"bulk_modulus_GPa": 49.1, "shear_modulus_GPa": 26.6, "young_modulus_GPa": 67.6, "poisson_ratio": 0.27, "elastically_stable": true, "elastic_constants_GPa": {"C11": 77.8, "C12": 32.9, "C13": 26.6, "C22": 76.1, "C23": 26.4, "C33": 122, "C44": 25.7, "C55": 23.5, "C66": 24.0}, "density_g_per_cm3": 3.97, "hydrostatic_bulk_modulus_GPa": 48.4, "bulk_modulus_bounds_GPa": [48.4, 49.8], "shear_modulus_bounds_GPa": [25.9, 27.3], "universal_anisotropy_index": 0.31, "bulk_over_shear_modulus": 1.85, "young_moduli_along_x_y_z_GPa": [61.5, 60.2, 109], "linear_compressibilities_along_x_y_z_per_TPa": [7.8, 8.13, 4.73], "longitudinal_sound_speed_km_per_s": 4.61, "transverse_sound_speed_km_per_s": 2.59, "mean_sound_speed_km_per_s": 2.88, "debye_temperature_K": 300, "minimum_lattice_thermal_conductivity_W_per_m_K": 0.66}, "structure": {"cell": {"a": 13.405, "b": 7.831, "c": 6.254}, "sites": [["Mg", "4a", 0, 0, 0], ["Mg", "4c", 0.2318, 0.25, 0.4939], ["Si", "4c", 0.4111, 0.25, 0.9045], ["Se", "4c", 0.0677, 0.25, 0.7431], ["Se", "4c", 0.4076, 0.25, 0.2646], ["Se", "8d", 0.1673, 0.5212, 0.2491]], "relaxed_in": "r²SCAN", "starting_structure": "a calculated one from the Materials Project"}, "ground_state": {"method": "r²SCAN", "program": "dft", "energy_above_hull_meV_per_atom": 0, "magnetic_order": "none"}, "run_times": {"this_property": ["r²SCAN relaxation in a fixed cell for the elastic constants, 3 runs (28 atoms, 36 k-points, 5 steps): 42 to 68 s each on 16 vCPUs (Intel Xeon), summing to 2.6 min.", "r²SCAN relaxation in a fixed cell for the elastic constants, 4 runs (28 atoms, 36 k-points): from 73 s to 1.8 min (both of those: 5 steps) on 4 vCPUs, summing to 5.9 min.", "Together these used 66 vCPU-minutes."]}}